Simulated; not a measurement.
{"formula": "Cs2PaNp3O12", "space_group": "P-1", "property": "relaxed structure and formation energy", "method": {"name": "r²SCAN", "program": "dft", "known_error": "On compounds of Pa to Cm in our tests, with or without rVV10, it missed over 50 measured formation enthalpies by 0.07 to 0.08 eV per atom and 147 volumes by 2.2% on average."}, "notes": ["A learned potential took the relaxation's first steps, and DFT finished it. No distortion of lower symmetry was looked for, except any that an order of spins or orbitals brings, so the crystal may be unstable against one.", "The values with spin–orbit coupling rest on a further run, with no atom moved and the spins started along c. All the others leave it out. With Pa to Cm we haven't tested the coupling's effect on the formation energy against measurement, and it can differ much between functionals and between programs.", "The hull is built from a list of measured and predicted phases of these elements, in the same method. Most of those were relaxed by a learned potential and then loosely by DFT, which in a few left the potential's cell as it was.", "In our tests the cohesive energies of Th to Cm missed by up to 1 eV per atom.", "A label such as Np1 counts that element's sites, in the structure's order.", "The crystal's structure is within 0.1 Å of space group C2/m.", "The formation energy is relative to bcc Cs, tetragonal Pa, α-Np and O₂ molecules.", "Few compounds of Pa have been made, so a missing competing phase is likelier than usual.", "A partly filled 5f shell has several states in r²SCAN, and a calculation can end in one that is up to 0.1 eV per atom above the lowest, with another gap and another ranking of the magnetic orders. An order of the 5f electrons can distort a crystal far more here than it really does: in our tests it strained a cubic one by 3.5%.", "The moments on neptunium are the spins alone, without the orbital moment, which opposes the spin and is usually as large or larger. The real moments on neptunium, and their order, may be quite different, or they may vanish.", "Protactinium and neptunium have no stable isotopes, so this crystal is radioactive.", "Its two gaps alone don't show whether spin–orbit coupling has inverted the bands.", "With spin–orbit coupling a gap in r²SCAN is usually too narrow, unless the bands are inverted, so it needn't be nearer the real one than the gap without.", "r²SCAN can choose the wrong magnetic order, or give one to a crystal that really has none."], "values": {"formation_energy_eV_per_atom": -3.132, "energy_above_hull_meV_per_atom": 1, "cohesive_energy_eV_per_atom": 6.18, "band_gap_eV": 1.11, "gap_is_direct": false, "least_direct_gap_eV": 1.13, "density_g_per_cm3": 6.63, "volume_Å3_per_atom": 19.47, "magnetic_order": "ferrimagnetic", "kind_of_order_is_decided_in_this_method": true, "net_moment_μB_per_formula_unit": 2.0, "formation_energy_with_spin_orbit_eV_per_atom": -3.176, "band_gap_with_spin_orbit_eV": 0.79, "dimensions_of_bonding": 3, "is_polar": false, "nearest_neighbours_Å": {"Np–O": 1.96, "Pa–O": 2.12, "Cs–O": 3.39}, "neighbours": {"Cs": "12 O at 3.39 to 3.95 Å [5 more O at 4.07 to 4.17 Å]", "Pa": "6 O (4 at 2.12 and 2 at 2.29 Å) [PaO₆ octahedron]", "Np1": "6 O (2 at 1.96, 2 at 2.24 and 2 at 2.25 Å, the nearest two 180° apart) [NpO₆ octahedron, uneven bonds, angles 86 to 94°]", "Np2 and Np3": "6 O at 1.97 to 2.12 Å [NpO₆ octahedron]", "O1 and O5": "1 Np at 2.12 Å, 1 Pa at 2.12 Å and 2 Cs (1 at 3.42 to 3.47 and 1 at 3.90 to 3.92 Å)", "O2": "1 Np at 1.96 Å, 1 Pa at 2.29 Å and 2 Cs at 3.55 and 3.95 Å", "O3 and O6": "2 Np (1 at 1.97 and 1 at 2.24 to 2.25 Å) (138 to 139° apart) and 2 Cs at 3.47 to 3.86 Å", "O4": "2 Np at 2.09 and 2.10 Å (143° apart) and 2 Cs at 3.39 and 3.94 Å"}, "shortest_distances_of_other_pairs_Å": {"Np–Np": 3.94, "Pa–Np": 3.95}, "lowest_mixture_of_other_formulas": [{"formula": "Cs2Np2O7", "space_group": "Pbam", "share_of_atoms": 0.611, "formation_energy_eV_per_atom": -2.848, "structure_is_by_analogy": true}, {"formula": "Np2O5", "space_group": "C2/c", "share_of_atoms": 0.194, "formation_energy_eV_per_atom": -3.315, "structure_is_from": "the Materials Project"}, {"formula": "Pa2O5", "space_group": "R-3m", "share_of_atoms": 0.194, "formation_energy_eV_per_atom": -3.848, "structure_is_from": "our own calculations"}], "energy_above_that_mixture_meV_per_atom": 1}, "structure": {"cell": {"a": 7.886, "b": 7.893, "c": 7.897, "alpha": 60.19, "beta": 60.57, "gamma": 60.36}, "sites": [["Cs", "2i", 0.3914, 0.8654, 0.3836], ["Pa", "1a", 0, 0, 0], ["Np", "1c", 0, 0.5, 0], ["Np", "1e", 0.5, 0.5, 0], ["Np", "1g", 0, 0.5, 0.5], ["O", "2i", 0.0646, 0.183, 0.6835], ["O", "2i", 0.0741, 0.2033, 0.0663], ["O", "2i", 0.0806, 0.5507, 0.6669], ["O", "2i", 0.3085, 0.43, 0.3081], ["O", "2i", 0.3157, 0.8163, 0.9331], ["O", "2i", 0.3337, 0.4452, 0.9225]], "relaxed_in": "r²SCAN", "before_relaxation": {"source": "a calculated one from the Alexandria database", "space_group": "R-3m", "cell": {"a": 7.938, "c": 19.454}, "sites": [["Cs", "6c", 0, 0, 0.3772], ["Pa", "3a", 0, 0, 0], ["Np", "9d", 0.5, 0, 0.5], ["O", "18h", 0.1265, 0.8735, 0.1856], ["O", "18h", 0.1311, 0.8689, 0.9369]]}}, "notes_on_the_results": {"notes": ["The crystal's relaxation began in space group R-3m with 18 atoms in the primitive cell, and didn't keep that symmetry.", "Through its 6 O, Pa shares corners with 6 Np. Through its 6 O, each Np shares corners with 2 Pa and 4 Np (Np–O–Np 138 to 143°). That count leaves out Cs.", "No other structure of this formula was found to lie lower.", "The band gap is indirect, from the zone-boundary point k = (0.5, 0.5, 0.5) to Γ. Both edges of the gap belong to the majority spin. The least direct gap within one spin lies at the zone-boundary point k = (0.5, 0.5, 0.5). r²SCAN puts the filled 5f levels of neptunium too high and the empty ones too low, so the real gap may be much wider than r²SCAN's, as it was by 1.5 to 2 eV in our tests of three dioxides. Here k is in the reciprocal axes of the conventional cell."]}, "run_times": {"relaxation_and_ground_state": ["The learned potential PET-OMat, first guess at the structure, which DFT may not use (18 atoms): 7 s on 4 vCPUs (AMD EPYC).", "r²SCAN single point, 3 runs (18 atoms): from 22 s (4×4×4 k-mesh, light settings) to 56 s (3×3×3 k-mesh, spin-polarised) on 4 vCPUs (Intel Xeon), summing to 2.1 min.", "r²SCAN single point, 18 runs (spin-polarised): from 26 s (18 atoms, 128 k-points) to 4.6 min (36 atoms, 60 k-points) on 16 vCPUs, summing to 34 min.", "r²SCAN relaxation, 3 runs (spin-polarised): from 1.7 min (18 atoms, 5×5×5 k-mesh, 6 steps) to 16 min (36 atoms, 36 k-points, 15 steps) on 16 vCPUs (AMD EPYC), summing to 26 min.", "r²SCAN relaxation (36 atoms, 60 k-points, spin-polarised, 6 steps): 42 min on 32 vCPUs (AMD EPYC).", "r²SCAN relaxation, with its SCF unconverged (36 atoms, 60 k-points, spin-polarised): 17 min on 16 vCPUs (AMD EPYC).", "r²SCAN single point with band energies, 3 runs (18 atoms, spin-polarised): from 1.8 min (3×3×3 k-mesh, bands at 16 k-points) to 6.0 min (5×5×5 k-mesh, bands at 156 k-points) on 16 vCPUs, summing to 11 min.", "r²SCAN+SOC single point with band energies, 2 runs (18 atoms, 3×3×3 k-mesh): 36 min (bands at 16 k-points) and 50 min (with a search for the band edges over many further k-points) on 16 vCPUs (AMD EPYC).", "Together these used 68 vCPU-hours."]}}